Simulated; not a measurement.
{"formula": "NaGa(NH2)4", "space_group": "P2_1/c", "property": "electric field gradients and quadrupole couplings", "method": {"name": "r²SCAN+rVV10", "program": "dft", "known_error": "In our tests on 74 crystals, 83 quadrupole couplings of various elements lay typically 10% from the measured ones, and within 25% four times in five, though small ones can be far off."}, "notes": ["The gradients are for atoms at rest. Vzz is the tensor's principal value of largest size. A coupling is the size of eQVzz/h, for the isotope's tabulated quadrupole moment Q (Stone, IAEA, INDC(NDS)-0833, 2021). A site's number counts its element's sites in the structure's order.", "Our tests had no ²H, and no ¹⁴N in a molecule. Where water or a CH₃, NH₃ or NH₄ group turns, a measured coupling is an average, and can be far smaller.", "The remaining notes are on the crystal's structure and ground state.", "The gap in r²SCAN+rVV10 is typically 20 to 30% too narrow, by our tests."], "caution": "Some of these results are doubtful; see the notes after them.", "structure": {"cell": {"a": 7.211, "b": 5.69, "c": 13.078, "beta": 94.91}, "sites": [["Na", "4e", 0.1888, 0.3241, 0.1725], ["Ga", "4e", 0.2776, 0.6597, 0.3568], ["N", "4e", 0.0834, 0.7581, 0.4402], ["N", "4e", 0.2294, 0.7456, 0.2154], ["N", "4e", 0.2508, 0.177, 0.8555], ["N", "4e", 0.5266, 0.7521, 0.403], ["H", "4e", 0.1117, 0.5757, 0.9657], ["H", "4e", 0.0967, 0.6602, 0.5056], ["H", "4e", 0.191, 0.2366, 0.918], ["H", "4e", 0.0984, 0.6931, 0.6962], ["H", "4e", 0.3181, 0.8692, 0.1918], ["H", "4e", 0.3718, 0.2681, 0.8535], ["H", "4e", 0.53, 0.5729, 0.92], ["H", "4e", 0.4361, 0.1734, 0.0283]], "relaxed_in": "r²SCAN+rVV10", "starting_structure": "a calculated one from the Materials Project"}, "values": {"sites": {"Na": {"Vzz_1e21_V_per_m2": -1.19, "asymmetry": 1.0, "isotope": "23Na", "quadrupole_coupling_size_MHz": 2.98, "highest_NQR_line_MHz": 1.72}, "Ga": {"Vzz_1e21_V_per_m2": 2.11, "asymmetry": 0.45, "Vzz_axis": "at 84° to its shortest bond (to N)", "isotope": "69Ga", "quadrupole_coupling_size_MHz": 8.71, "highest_NQR_line_MHz": 4.49}, "N1": {"Vzz_1e21_V_per_m2": -6.3, "asymmetry": 0.66, "isotope": "14N", "quadrupole_coupling_size_MHz": 3.11, "highest_NQR_line_MHz": 2.85}, "N2": {"Vzz_1e21_V_per_m2": -6.96, "asymmetry": 0.55, "isotope": "14N", "quadrupole_coupling_size_MHz": 3.44, "highest_NQR_line_MHz": 3.05}, "N3": {"Vzz_1e21_V_per_m2": -7.06, "asymmetry": 0.61, "isotope": "14N", "quadrupole_coupling_size_MHz": 3.49, "highest_NQR_line_MHz": 3.15}, "N4": {"Vzz_1e21_V_per_m2": -6.58, "asymmetry": 0.63, "isotope": "14N", "quadrupole_coupling_size_MHz": 3.25, "highest_NQR_line_MHz": 2.95}, "H1": {"Vzz_1e21_V_per_m2": 3.77, "asymmetry": 0.09, "isotope": "2H", "quadrupole_coupling_size_MHz": 0.261, "highest_NQR_line_MHz": 0.202}, "H2": {"Vzz_1e21_V_per_m2": 3.73, "asymmetry": 0.1, "isotope": "2H", "quadrupole_coupling_size_MHz": 0.258, "highest_NQR_line_MHz": 0.2}, "H3": {"Vzz_1e21_V_per_m2": 3.82, "asymmetry": 0.11, "isotope": "2H", "quadrupole_coupling_size_MHz": 0.264, "highest_NQR_line_MHz": 0.205}, "H4": {"Vzz_1e21_V_per_m2": 3.7, "asymmetry": 0.12, "isotope": "2H", "quadrupole_coupling_size_MHz": 0.255, "highest_NQR_line_MHz": 0.199}, "H5": {"Vzz_1e21_V_per_m2": 3.77, "asymmetry": 0.12, "isotope": "2H", "quadrupole_coupling_size_MHz": 0.261, "highest_NQR_line_MHz": 0.203}, "H6": {"Vzz_1e21_V_per_m2": 3.82, "asymmetry": 0.12, "isotope": "2H", "quadrupole_coupling_size_MHz": 0.264, "highest_NQR_line_MHz": 0.206}, "H7": {"Vzz_1e21_V_per_m2": 3.72, "asymmetry": 0.1, "isotope": "2H", "quadrupole_coupling_size_MHz": 0.257, "highest_NQR_line_MHz": 0.199}, "H8": {"Vzz_1e21_V_per_m2": 3.68, "asymmetry": 0.11, "isotope": "2H", "quadrupole_coupling_size_MHz": 0.254, "highest_NQR_line_MHz": 0.197}}}, "ground_state": {"method": "r²SCAN+rVV10", "program": "dft", "energy_above_hull_meV_per_atom": 1, "magnetic_order": "none"}, "notes_on_the_results": {"notes": ["By Löwdin's projections, Ga's p orbital along the axis of Vzz holds 0.45 electrons, and the two across it 0.46 each on average. These counts move charge from anions to cations, so they compare only between sites with like neighbours, and to about 0.03 electron. In our tests an imbalance of under 0.2 electron followed the gradient poorly.", "Where the asymmetry is near 1, Vzz's sign and axis say little.", "The remaining notes are on the crystal's structure and ground state.", "The crystal's relaxation moved far from the starting structure."]}, "run_times": {"this_property": ["r²SCAN+rVV10 single point with electric field gradients (56 atoms, 80 k-points): 18 s on 16 vCPUs (AMD EPYC).", "r²SCAN+rVV10 single point (56 atoms, 80 k-points): 24 s on 16 vCPUs (AMD EPYC).", "Together these used 11 vCPU-minutes."]}}